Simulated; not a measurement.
{"formula": "CaMg8", "space_group": "I4/mmm", "property": "plasma frequency and Fermi velocity", "method": {"name": "r²SCAN", "program": "The DFT code and BoltzTraP2 26.3.1", "known_error": "In our tests on 28 metals, its plasma frequencies missed the measured ones by 13% in the median and were mostly too high, most of all in the magnets Fe and FeSn, at 1.7 and 2.6 times the measured."}, "notes": ["BoltzTraP2 interpolated the bands from 240 irreducible k-points. The sums over the Fermi surface are at 300 K, without spin–orbit coupling. The plasma frequency is Drude's, unscreened. All electrons are taken to have one mean free path λ, which isn't calculated. Correlations that make electrons heavier are left out."], "structure": {"cell": {"a": 9.697, "c": 4.676}, "sites": [["Ca", "2a", 0, 0, 0], ["Mg", "8h", 0.3257, 0.3257, 0], ["Mg", "8i", 0.3409, 0, 0]], "relaxed_in": "r²SCAN", "starting_structure": "a calculated one from the Alexandria database"}, "values": {"plasma_frequency_eV": 5.64, "rms_fermi_velocity_1e5_m_per_s": 8.11, "resistivity_times_mean_free_path_1e-16_ohm_m2": 13.2, "lowest_plasma_frequency_eV": 5.39, "highest_plasma_frequency_eV": 6.12, "resistivity_times_mean_free_path_along_best_axis_1e-16_ohm_m2": 11.5, "resistivity_times_mean_free_path_along_worst_axis_1e-16_ohm_m2": 14.2}, "ground_state": {"method": "r²SCAN", "program": "dft", "energy_above_hull_meV_per_atom": 41, "magnetic_order": "none"}, "notes_on_the_results": {"notes": ["The plasma frequency is 5.39 eV in the ab plane and 6.12 along c, with a root mean square of 5.64. On their own k-mesh, these sums have 0.45 states per eV and atom at the Fermi level.", "The resistivity times λ is 14.2 × 10⁻¹⁶ Ω m² in the ab plane and 11.5 along c, with a harmonic mean of 13.2."]}, "run_times": {"this_property": ["r²SCAN single point with band energies (9 atoms, 192 k-points, bands at 42 k-points): 13 s on 4 vCPUs (AMD EPYC).", "r²SCAN single point with band energies, 4 runs (9 atoms, 192 k-points): from 8 s (bands at 240 k-points) to 12 s (bands at 320 k-points) on 16 vCPUs (AMD EPYC), summing to 40 s.", "BoltzTraP2, band interpolation and Boltzmann transport, 3 runs (9 atoms, 8 bands): from 11 s (42 irreducible k-points) to 13 s (240 irreducible k-points) on 4 vCPUs (AMD EPYC), summing to 36 s.", "Together these used 14 vCPU-minutes."]}}